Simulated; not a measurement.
{"formula": "FeTeS", "space_group": "Pmn2_1", "property": "lattice thermal conductivity", "of": {"temperature_K": 600}, "method": {"name": "the phonons' Boltzmann equation with three-phonon, four-phonon and isotope scattering, and wave-like tunnelling between branches, on forces from r²SCAN", "program": "The DFT code, phono3py 4.13 and FourPhonon 1.3, with our own scripts for the force constants", "known_error": "In our test of r²SCAN near 300 K on 44 crystals that are bonded in three dimensions, it lay typically 13% above single crystals' measured values and 50% above polycrystals', and one in ten was off by a factor of 2."}, "notes": ["Te and S are ordered here on sites with like surroundings, over which a real sample may mix them at random. The conductivity is the ordered model's. Scattering by disorder is left out, so the disordered alloy's may be several times lower, above all where it mixes unlike masses.", "The conductivity is a mean over directions, for the perfect lattice as it is at 0 K, whether or not that survives to this temperature.", "The force constants were fitted to the forces in 244 randomly displaced supercells, with Born charges found by perturbation theory with r²SCAN.", "The strongest bonds set the cubic forces' share, which says little of a loosely held atom.", "The carriers' medians are weighted by the heat that each mode carries, and that of the free path needn't be the product of the other two. These medians follow whichever modes still carry the heat, so more scattering can raise them.", "Branches are counted from the lowest at each wavevector.", "The phonons' mesh has 2,431 wavevectors, and a listed mode's share of the heat is that of all its equivalent wavevectors together. The modes nearest Γ also stand for the longer waves that the mesh misses, so their shares, and those of the lowest frequencies, depend on the mesh.", "Tunnelling between branches is in the conductivity, and is left out of the shares of the heat and of the medians.", "The grains' walls are taken to scatter every phonon. The values by axis within one grain include tunnelling.", "Wavevectors q are in the reciprocal axes of the conventional cell.", "The values leave out spin–orbit coupling."], "caution": "The crystal's structure or ground state is in some doubt; see the notes after the results.", "values": {"conductivity_W_per_m_K": 7.0, "conductivity_by_axis_W_per_m_K": {"a": 8.5, "b": 5.9, "c": 6.6}, "isotopically_pure_conductivity_W_per_m_K": 7.2, "conductivity_in_100_nm_grains_W_per_m_K": 4.9, "conductivity_by_axis_within_one_100_nm_grain_W_per_m_K": {"a": 6.2, "b": 3.9, "c": 4.7}, "frequency_below_which_heat_is_carried_in_100_nm_grains_cm-1": {"50%": 95, "90%": 179}, "percent_of_heat_by_the_lowest_three_branches_in_100_nm_grains": 76, "lattice_thermal_diffusivity_mm2_per_s": 3.0, "isochoric_heat_capacity_MJ_per_m3_K": 2.32, "heat_carriers": {"median_free_path_nm": 29, "median_speed_km_per_s": 3.2, "median_lifetime_ps": 8.7, "percent_of_heat_capacity_that_carries_half_the_heat": 1.6}, "frequency_below_which_heat_is_carried_cm-1": {"50%": 80, "90%": 162}, "percent_of_heat_by_frequency_cm-1": {"0 to 25": 6, "25 to 50": 19, "50 to 75": 21, "75 to 100": 19, "100 to 125": 15, "125 to 150": 7, "150 to 175": 5, "175 to 200": 1, "200 to 225": 1, "225 to 250": 2, "over 250": 4}, "percent_of_heat_by_branch": {"1": 31, "2": 23, "3": 28, "4": 5, "5": 4, "6": 2, "7 to 18": 7}, "modes_that_carry_the_most_heat": [{"branch": 3, "at": "q = (1/17, 1/11, 0)", "equivalent_wavevectors": 4, "frequency_cm-1": 42, "speed_km_per_s": 5.6, "lifetime_ps": 38, "percent_of_heat": 1.8}, {"branch": 1, "at": "q = (0, 1/11, 0)", "equivalent_wavevectors": 2, "frequency_cm-1": 17, "speed_km_per_s": 3.2, "lifetime_ps": 190, "percent_of_heat": 1.8}, {"branch": 3, "at": "q = (0, 0, 1/13)", "equivalent_wavevectors": 2, "frequency_cm-1": 30, "speed_km_per_s": 5.7, "lifetime_ps": 57, "percent_of_heat": 1.6}, {"branch": 1, "at": "q = (1/17, 0, 0)", "equivalent_wavevectors": 2, "frequency_cm-1": 18, "speed_km_per_s": 3.3, "lifetime_ps": 160, "percent_of_heat": 1.6}, {"branch": 3, "at": "q = (1/17, 1/11, 1/13)", "equivalent_wavevectors": 8, "frequency_cm-1": 54, "speed_km_per_s": 5.6, "lifetime_ps": 18, "percent_of_heat": 1.5}, {"branch": 3, "at": "q = (0, 1/11, 0)", "equivalent_wavevectors": 2, "frequency_cm-1": 33, "speed_km_per_s": 6.3, "lifetime_ps": 40, "percent_of_heat": 1.4}, {"branch": 1, "at": "q = (1/17, 1/11, 1/13)", "equivalent_wavevectors": 8, "frequency_cm-1": 31, "speed_km_per_s": 3.3, "lifetime_ps": 42, "percent_of_heat": 1.3}, {"branch": 3, "at": "q = (1/17, 0, 0)", "equivalent_wavevectors": 2, "frequency_cm-1": 30, "speed_km_per_s": 5.5, "lifetime_ps": 46, "percent_of_heat": 1.3}], "heat_capacity_weighted_anharmonic_linewidth_percent_of_frequency": 0.95, "cubic_forces_at_classical_thermal_displacements_percent_of_harmonic": 16, "four_phonon_percent_of_heat_carrying_phonons_scattering": 5, "tunnelling_percent_of_conductivity": 1}, "structure": {"cell": {"a": 3.662, "b": 5.845, "c": 4.852}, "sites": [["Fe", "2a", 0, 0.228, 0], ["Te", "2a", 0, 0.6281, 0.2032], ["S", "2a", 0, 0.8881, 0.7777]], "relaxed_in": "r²SCAN", "starting_structure": "a calculated one from the Open Quantum Materials Database"}, "ground_state": {"method": "r²SCAN", "program": "dft", "energy_above_hull_meV_per_atom": 167, "magnetic_order": "none"}, "notes_on_the_results": {"notes": ["The conductivity would be 6% higher without four-phonon scattering, and 1% lower in the relaxation-time approximation.", "Our own correction for the longest sound waves, which phono3py's mesh samples poorly, gives 8% of the conductivity.", "By the fitted force constants, the lowest optical mode at Γ is 124 cm⁻¹, moving the atoms mostly along a, with 77% of its kinetic energy on Te and 23% on Fe; and the lowest mode of the waves that double the cell, at q = (0, 1/2, 0), is 76 cm⁻¹, moving the atoms mostly along a, with 76% of its kinetic energy on Te and 23% on Fe. A mode can be low because its atoms are heavy, so these shares needn't show which atom is held most loosely.", "A separate calculation of its harmonic spectrum, by frozen waves, found no imaginary mode at its own wavevectors.", "The remaining notes are on the crystal's structure and ground state.", "Without spin–orbit coupling, a narrow gap in r²SCAN of a compound of Sb, Te, Hg or Tl can be too wide as well as too narrow."]}, "run_times": {"this_property": ["Drawing of randomly displaced supercells: 2 s on 4 vCPUs (AMD EPYC).", "r²SCAN single point, 244 runs: from 10 s (18 atoms, 18 k-points) to 52 s (30 atoms, 16 k-points) on 4 vCPUs, summing to 81 min.", "r²SCAN single point, 4 runs (30 atoms): from 8 s (20 k-points) to 11 s (3×3×3 k-mesh) on 16 vCPUs (AMD EPYC), summing to 36 s.", "r²SCAN DFPT permittivity and Born charges with their ground state (6 atoms, 224 k-points, further k-points of its own for the field's response): 14 s on 16 vCPUs (AMD EPYC).", "phono3py and FourPhonon, phonon Boltzmann transport with three-phonon scattering and randomly sampled four-phonon processes, after a fit of force constants to given forces (6 atoms, 2,431 three-phonon q-points): 7.2 min on 16 vCPUs (AMD EPYC).", "Together these used 7.5 vCPU-hours."]}}